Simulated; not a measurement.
{"formula": "C15H10CdO6", "space_group": "P2/c", "property": "point defect", "of": {"defect": "Cl on O's site", "site": ["O", "2e", 0, 0.5066, 0.25]}, "method": {"name": "r²SCAN+rVV10 supercell at one k-point, searched from several starting structures in PBEsol, relaxed in VASP, given its energies by single points in our DFT code, corrected for its size, and set against HSE06's band edges", "program": "VASP 6.6.1 for the supercells' structures, with our DFT code for their energies, our DFT code for the band edges and the permittivity, and pydefect 0.10.1 for the correction", "known_error": "Twenty donors' levels were 0.15 eV from measured ones on average, but the seven deeper than 0.1 eV were 0.4 off and the worst 1.4; formation energies were 0.5 eV off for Schottky and Frenkel pairs, nearly all in halides, and a like calculation of neutral oxygen vacancies was 0.8 eV off. All those tests but the oxygen vacancies' had VASP's energies for the supercells, and not our DFT code's. The cells weren't relaxed again in our DFT code, which would usually change the energies only slightly."}, "notes": ["The remaining notes are on the crystal's structure and ground state.", "The gap in r²SCAN+rVV10 is typically 20 to 30% too narrow, by our tests."], "caution": "Some of these results are doubtful; see the notes after them.", "structure": {"cell": {"a": 14.846, "b": 6.316, "c": 6.712, "beta": 102.76}, "sites": [["Cd", "2e", 0, 0.1551, 0.25], ["H", "4g", 0.0382, 0.3981, 0.8491], ["H", "4g", 0.1816, 0.4571, 0.1354], ["H", "4g", 0.3149, 0.1041, 0.4844], ["H", "4g", 0.3344, 0.3708, 0.7495], ["H", "4g", 0.4662, 0.0673, 0.0954], ["C", "2f", 0.5, 0.475, 0.25], ["C", "4g", 0.1487, 0.0574, 0.9842], ["C", "4g", 0.239, 0.1649, 0.0539], ["C", "4g", 0.2442, 0.3725, 0.1276], ["C", "4g", 0.3196, 0.0559, 0.0435], ["C", "4g", 0.3294, 0.4683, 0.1925], ["C", "4g", 0.4047, 0.1526, 0.1081], ["C", "4g", 0.4108, 0.3589, 0.1856], ["O", "2e", 0, 0.5066, 0.25], ["O", "2f", 0.5, 0.6692, 0.25], ["O", "4g", 0.0735, 0.1624, 0.9694], ["O", "4g", 0.147, 0.1349, 0.435]], "relaxed_in": "r²SCAN+rVV10", "starting_structure": "a measured one from the Crystallography Open Database"}, "values": {"host_band_gap_eV": 3.31, "stable_charges": [1, 0], "further_charges_may_be_stable": true, "transition_levels": [{"charges": "+1/0", "above_valence_band_eV": null, "below_conduction_band_eV": null}], "formation_energy_with_fermi_level_at_valence_band_top_eV": {"+1": -0.16, "0": null}, "formation_energy_with_fermi_level_in_mid_gap_eV": 1.49, "growth_for_these_energies": {"chemical_potentials_from_elements_at_0_K_eV": {"Cl": -2.22, "O": -2.49}, "in_equilibrium_with": ["the phases into which the crystal would decompose, in its place", "elemental C", "solid H₂O from the Materials Project", "solid Cd(OH)₂ from the Materials Project", "solid CdCO₃ from the Materials Project", "solid Cd(OH)Cl from the Materials Project"]}}, "ground_state": {"method": "r²SCAN+rVV10", "program": "our DFT code", "energy_above_hull_meV_per_atom": 177, "magnetic_order": "none"}, "notes_on_the_results": {"notes": ["Charges from +1 to −1 were calculated, in a supercell of 128 atoms whose images lie 9.2 Å apart. There, at one mean-value k-point, away from Γ, VASP relaxed eleven defect structures with PBEsol, and then, with r²SCAN+rVV10, the best at each charge that the defect held. A relaxation stops, often at its first step in the second functional, once it is predicted to gain under 4 meV more in the first or 8 meV in the second, and that gain is counted. One that runs out of steps may have up to 50 meV left. The size correction (after Kumagai and Oba) uses a static permittivity of 4.4 to 6.8 by axis. Of three sites it is on the one that is lowest at a charge of +1, by 0.53 and 0.95 eV in PBEsol. Its other charges were started only there, and on another site its levels may differ. Of the four sites that O has, only three were calculated.", "Aligned by the mean electrostatic potential, HSE06's valence-band top lies 0.36 eV below r²SCAN+rVV10's, and its conduction-band bottom 0.39 eV above r²SCAN+rVV10's, whose gap is 2.56 eV with the supercell's settings. Unless it is said below, a deep level stays put while those edges move, so its depth changes by that edge's shift.", "The formation energies and levels are from single points in our DFT code with r²SCAN+rVV10, at the same k-point, on the structures that VASP relaxed: the perfect cell's and the defect's at a charge of +1. The elements' energies are our DFT code's too, as the chemical potentials are. The structures, the spins, the orbitals that decide which states count, the trapped electron's binding and the band masses are VASP's. So are r²SCAN's own gap and band edges above.", "The level (+1/0) isn't settled: at a charge of 0, the search for a trapped electron found only one that has at most a quarter of its orbital on any one atom, and whose depth this method can't give. Such a carrier can still be a small polaron that one atom shares with its neighbours. By r²SCAN or r²SCAN+rVV10, with the self-interaction taken out, most that we examined had over two thirds of their orbital on seven atoms. It isn't known whether the defect can turn negative.", "At a charge of +1, it has 2 H at 1.85 Å, where O had 2 H at 0.98 Å, and 2 H atoms have moved 0.9 Å away from the defect's site.", "By these energies the crystal can't form from H₂ and O₂ at 1000 K and 1 bar (−0.71 eV for H and −1.10 eV for O), so, of the growths that its competing phases allow, the one that needs the least of those gases is taken, whether or not it is the best. These energies put the crystal 177 meV per atom above its competing phases of other formulas, so it is taken as level with them, which narrows the chemical potentials' range or fixes them.", "At a charge of −1 the extra electrons spread widely from each of the search's usual starting structures that settled in PBEsol, whose conduction band lies too low. So three distorted starting structures were relaxed again at a k-point where that band lies 0.09 eV higher. None gave a settled structure with those electrons localised in the gap. A DX centre isn't ruled out.", "These further numbers aren't settled. At a charge of 0 the search for a trapped electron found one that is bound by 1.09 eV, but only 16% of it lies on its leading atom. The distortion that traps the electron costs 0.49 eV, so that its light would peak at 1.72 eV.", "These numbers aren't settled, and are only for information. With the Fermi level at the valence-band top, the formation energy came out at 2.90 eV or less at a charge of 0. A bound isn't a run's energy, but that of the next charge with a weakly bound carrier added.", "With the Fermi level less than 0.16 eV above the valence-band top its energy is below zero, so it would form until it had pushed the Fermi level back. No growth is in equilibrium with so unstable a crystal. Its own atoms' chemical potentials are on average 0.18 eV higher than those that are used, and one element's may be many times that, which would shift the formation energies, but not the levels. The supercell's shape and volume were held, and the strain around this Cl reaches its images, so the formation energies may be too high or too low.", "Only the nearest neighbours are listed, so longer bonds may be left out. HSE06 often makes so wide a gap too narrow, by a few tenths of an eV or, in the widest, by over 2 eV, so levels may lie further from one edge or both than is given, and one just inside the true gap may be missed. The edges' error also passes into the formation energies of charged states, and of those with a shallow or localised carrier.", "The remaining notes are on the crystal's structure and ground state.", "Its volume ends 7% smaller and its cell's c ends 6% shorter than in the measured structure from which it began. The calculation leaves out thermal and zero-point expansion."]}, "run_times": {"this_property": ["Our DFT code, r²SCAN single point, 2 runs (64 atoms): 11 s (18 k-points) and 22 s (72 k-points) on 16 vCPUs (AMD EPYC).", "Our DFT code, r²SCAN single point with band energies, 3 runs (64 atoms): from 14 s (18 k-points, bands at 22 k-points) to 28 s (18 k-points, bands at 56 k-points) on 16 vCPUs, summing to 63 s.", "Our DFT code, HSE06 single point with band energies (64 atoms, 18 k-points, bands at 2 k-points): 3.5 min on 32 vCPUs (Intel Xeon).", "Our DFT code, r²SCAN DFPT Γ-point phonons, permittivity and Born charges with their ground state (64 atoms, 32 k-points, further k-points of its own for the field's response): 5.3 min on 16 vCPUs (Intel Xeon).", "pydefect, finite-size charge corrections, 19 runs: 2 to 9 s each on 4 vCPUs (AMD EPYC), summing to 68 s.", "Our DFT code, r²SCAN+rVV10 single point, 2 runs (128 atoms, 1 k-point): 15 s and 32 s (charged cell) on 4 vCPUs (Intel Xeon).", "Our DFT code, r²SCAN+rVV10 single point with band energies (64 atoms, 36 k-points, bands at 4 k-points): 2.2 min on 4 vCPUs (Intel Xeon).", "Its runs, timed or not, include those on the perfect crystal, and any on an element, but not those behind its hull of competing phases."]}}